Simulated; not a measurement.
{"series": "The ions of MCp(CO)(py), in the gas", "what_changes": "the central atom, M", "about": "These values are gathered from the members' own records, and the series may have further members that aren't given here. A pair of members is compared in the methods that have both. The methods disagree on it if two put it in opposite orders, each by more than any stated margin, and it's otherwise too close to tell if one is within that margin. Signs are counted likewise. A percentage is null where the mean size is within the margin. Agreement between methods doesn't show that they're right.", "quantities": [{"quantity": "the vertical ionisation energy, in eV", "methods_and_checks": ["Single points in PySCF, in a triple-zeta basis with diffuse functions (quadruple zeta for CCSD(T)), on ωB97X-D3(BJ) structures, with a shared spin–orbit shift and, unless the value is vertical, zero-point energy. A member may never have been made. The check that follows covers only the members that are marked as within it. On 24 measured vertical ionisation energies of transition metals' compounds (d⁰ and d¹⁰ halides and oxides, metallocenes and two carbonyls), ωB97M-V is off by a mean of 0.22 eV (2.3%), which passes the limit of 5% that was set beforehand, as do its trends."], "members": [{"member": "CoCp(CO)(py)", "note": "The methods disagree on the spin of CoCp(CO)(py): the singlet is lower in r²SCAN-D4 and B2GP-PLYP-D3(BJ), by up to 1.44 eV. The relaxed CoCp(CO)(py) is taken as the triplet in every method. In the reference determinant of B2GP-PLYP-D3(BJ), CoCp(CO)(py)⁺ at the neutral's structure is a mixture of spins (⟨S²⟩ is 1.32, against 0.75 for a pure doublet), which makes B2GP-PLYP-D3(BJ) less sure. Its own record has more doubts.", "ωB97M-V": 6.04, "PBE0-D3(BJ)": 6.08, "r²SCAN-D4": 5.94, "B2GP-PLYP-D3(BJ)": 5.9}, {"member": "RhCp(CO)(py)", "ωB97M-V": 6.19, "PBE0-D3(BJ)": 6.15, "r²SCAN-D4": 6.14, "B2GP-PLYP-D3(BJ)": 6.29}, {"member": "IrCp(CO)(py)", "ωB97M-V": 6.0, "PBE0-D3(BJ)": 6.01, "r²SCAN-D4": 6.02, "B2GP-PLYP-D3(BJ)": 6.11}], "agreement": {"margin": 0.05, "all methods": {"on_each_member's_sign": {"agree": 3, "disagree": 0}, "on_each_pair's_order": {"agree": 2, "disagree": 1}}, "PBE0-D3(BJ) against ωB97M-V": {"on_each_member's_sign": {"agree": 3, "disagree": 0}, "on_each_pair's_order": {"agree": 2, "disagree": 0, "too_close_to_tell": 1}, "mean_difference": 0.00333, "mean_absolute_difference_as_percent_of_the_mean_size": 0.5, "mean_absolute_difference_in_changes_between_members_as_percent_of_their_mean_size": 42.1}, "r²SCAN-D4 against ωB97M-V": {"on_each_member's_sign": {"agree": 3, "disagree": 0}, "on_each_pair's_order": {"agree": 2, "disagree": 0, "too_close_to_tell": 1}, "mean_difference": -0.0433, "mean_absolute_difference_as_percent_of_the_mean_size": 0.9, "mean_absolute_difference_in_changes_between_members_as_percent_of_their_mean_size": 63.2}, "B2GP-PLYP-D3(BJ) against ωB97M-V": {"on_each_member's_sign": {"agree": 3, "disagree": 0}, "on_each_pair's_order": {"agree": 2, "disagree": 0, "too_close_to_tell": 1}, "mean_difference": 0.0233, "mean_absolute_difference_as_percent_of_the_mean_size": 1.9, "mean_absolute_difference_in_changes_between_members_as_percent_of_their_mean_size": 131.6}}}, {"quantity": "the adiabatic ionisation energy, in eV", "methods_and_checks": ["Single points in PySCF, in a triple-zeta basis with diffuse functions (quadruple zeta for CCSD(T)), on ωB97X-D3(BJ) structures, with a shared spin–orbit shift and, unless the value is vertical, zero-point energy. A member may never have been made. Each ion has the lowest form that any start reached. Other isomers weren't searched for, and may lie lower. The check that follows covers only the members that are marked as within it. On 23 measured adiabatic ionisation energies of transition metals' compounds (small oxides, carbonyls, Cp compounds and three monofluorides), ωB97M-V is off by a mean of 0.22 eV (2.9%), which passes the limit of 5% that was set beforehand, as do its trends."], "members": [{"member": "CoCp(CO)(py)", "note": "The methods disagree on the spin of CoCp(CO)(py): the singlet is lower in r²SCAN-D4 and B2GP-PLYP-D3(BJ), by up to 1.44 eV. The relaxed CoCp(CO)(py) is taken as the triplet in every method. In the reference determinant of B2GP-PLYP-D3(BJ), CoCp(CO)(py) is a mixture of spins (⟨S²⟩ is 2.53, against 2.00 for a pure triplet), which makes B2GP-PLYP-D3(BJ) less sure. Its own record has more doubts.", "ωB97M-V": 5.51, "PBE0-D3(BJ)": 5.55, "r²SCAN-D4": 5.41, "B2GP-PLYP-D3(BJ)": 5.04}, {"member": "RhCp(CO)(py)", "ωB97M-V": 5.93, "PBE0-D3(BJ)": 5.95, "r²SCAN-D4": 6.01, "B2GP-PLYP-D3(BJ)": 6.11}, {"member": "IrCp(CO)(py)", "ωB97M-V": 5.82, "PBE0-D3(BJ)": 5.88, "r²SCAN-D4": 5.95, "B2GP-PLYP-D3(BJ)": 6.01}], "agreement": {"margin": 0.05, "all methods": {"on_each_member's_sign": {"agree": 3, "disagree": 0}, "on_each_pair's_order": {"agree": 3, "disagree": 0}}, "PBE0-D3(BJ) against ωB97M-V": {"on_each_member's_sign": {"agree": 3, "disagree": 0}, "on_each_pair's_order": {"agree": 3, "disagree": 0}, "mean_difference": 0.04, "mean_absolute_difference_as_percent_of_the_mean_size": 0.7, "mean_absolute_difference_in_changes_between_members_as_percent_of_their_mean_size": 9.5}, "r²SCAN-D4 against ωB97M-V": {"on_each_member's_sign": {"agree": 3, "disagree": 0}, "on_each_pair's_order": {"agree": 3, "disagree": 0}, "mean_difference": 0.0367, "mean_absolute_difference_as_percent_of_the_mean_size": 1.8, "mean_absolute_difference_in_changes_between_members_as_percent_of_their_mean_size": 54.8}, "B2GP-PLYP-D3(BJ) against ωB97M-V": {"on_each_member's_sign": {"agree": 3, "disagree": 0}, "on_each_pair's_order": {"agree": 3, "disagree": 0}, "mean_difference": -0.0333, "mean_absolute_difference_as_percent_of_the_mean_size": 4.9, "mean_absolute_difference_in_changes_between_members_as_percent_of_their_mean_size": 157.1}}}, {"quantity": "the adiabatic electron affinity, in eV", "methods_and_checks": ["Single points in PySCF, in a triple-zeta basis with diffuse functions (quadruple zeta for CCSD(T)), on ωB97X-D3(BJ) structures, with a shared spin–orbit shift and, unless the value is vertical, zero-point energy. A member may never have been made. Each ion has the lowest form that any start reached. Other isomers weren't searched for, and may lie lower. The check that follows covers only the members that are marked as within it. On 36 measured adiabatic electron affinities of transition metals' compounds (mostly oxides and carbonyls, with only two halides), ωB97M-V is off by a mean of 0.20 eV (9.8%), which passes the limit of 12% that was set beforehand, as do its trends."], "members": [{"member": "CoCp(CO)(py)", "note": "The methods disagree on the spin of CoCp(CO)(py): the singlet is lower in r²SCAN-D4 and B2GP-PLYP-D3(BJ), by up to 1.44 eV. The relaxed CoCp(CO)(py) is taken as the triplet in every method. In the reference determinant of B2GP-PLYP-D3(BJ), CoCp(CO)(py) is a mixture of spins (⟨S²⟩ is 2.53, against 2.00 for a pure triplet), which makes B2GP-PLYP-D3(BJ) less sure. Its own record has more doubts.", "ωB97M-V": 0.56, "PBE0-D3(BJ)": 0.7, "r²SCAN-D4": 0.95, "B2GP-PLYP-D3(BJ)": 0.31}, {"member": "RhCp(CO)(py)", "ωB97M-V": 0.39, "PBE0-D3(BJ)": 0.48, "r²SCAN-D4": 0.55, "B2GP-PLYP-D3(BJ)": 0.33}, {"member": "IrCp(CO)(py)", "ωB97M-V": 0.48, "PBE0-D3(BJ)": 0.53, "r²SCAN-D4": 0.56, "B2GP-PLYP-D3(BJ)": 0.4}], "agreement": {"margin": 0.05, "all methods": {"on_each_member's_sign": {"agree": 3, "disagree": 0}, "on_each_pair's_order": {"agree": 0, "disagree": 1, "too_close_to_tell": 2}}, "PBE0-D3(BJ) against ωB97M-V": {"on_each_member's_sign": {"agree": 3, "disagree": 0}, "on_each_pair's_order": {"agree": 2, "disagree": 0, "too_close_to_tell": 1}, "mean_difference": 0.0933, "mean_absolute_difference_as_percent_of_the_mean_size": 19.6, "mean_absolute_difference_in_changes_between_members_as_percent_of_their_mean_size": 52.9}, "r²SCAN-D4 against ωB97M-V": {"on_each_member's_sign": {"agree": 3, "disagree": 0}, "on_each_pair's_order": {"agree": 2, "disagree": 0, "too_close_to_tell": 1}, "mean_difference": 0.21, "mean_absolute_difference_as_percent_of_the_mean_size": 44.1, "mean_absolute_difference_in_changes_between_members_as_percent_of_their_mean_size": 182.4}, "B2GP-PLYP-D3(BJ) against ωB97M-V": {"on_each_member's_sign": {"agree": 3, "disagree": 0}, "on_each_pair's_order": {"agree": 1, "disagree": 1, "too_close_to_tell": 1}, "mean_difference": -0.13, "mean_absolute_difference_as_percent_of_the_mean_size": 27.3, "mean_absolute_difference_in_changes_between_members_as_percent_of_their_mean_size": 111.8}}}, {"quantity": "the peak of the total cross section for ionisation by electrons, in Å²", "methods_and_checks": ["The binary-encounter-Bethe (BEB) model, on PySCF's Hartree–Fock orbitals with its threshold moved to DFT's ionisation energy, or on G₀W₀'s levels from ωB97X-D3(BJ). Both have core potentials beyond Ne. On 1 measured peak cross section of a transition metal's compound, BEB on Hartree–Fock's levels is off by 0.30 Å² (2.0%), but that is too few to judge."], "members": [{"member": "CoCp(CO)(py)", "note": "The methods disagree on the spin of CoCp(CO)(py): the singlet is lower in r²SCAN-D4 and B2GP-PLYP-D3(BJ), by up to 1.44 eV. The relaxed CoCp(CO)(py) is taken as the triplet in every method. In the reference determinant of B2GP-PLYP-D3(BJ), CoCp(CO)(py) is a mixture of spins (⟨S²⟩ is 2.53, against 2.00 for a pure triplet), which makes B2GP-PLYP-D3(BJ) less sure.", "BEB on Hartree–Fock's levels": 27.8, "BEB on G₀W₀'s levels": 33.3}, {"member": "RhCp(CO)(py)", "BEB on Hartree–Fock's levels": 31.4, "BEB on G₀W₀'s levels": 37.5}, {"member": "IrCp(CO)(py)", "BEB on Hartree–Fock's levels": 32.2, "BEB on G₀W₀'s levels": 38.3}], "agreement": {"BEB on G₀W₀'s levels against BEB on Hartree–Fock's levels": {"on_each_member's_sign": {"agree": 3, "disagree": 0}, "on_each_pair's_order": {"agree": 3, "disagree": 0}, "mean_difference": 5.9, "mean_absolute_difference_as_percent_of_the_mean_size": 19.4, "mean_absolute_difference_in_changes_between_members_as_percent_of_their_mean_size": 13.6}}}, {"quantity": "the mean static electronic polarisability, in Å³", "methods_and_checks": ["ωB97M-V without its VV10 term, in PySCF, with all electrons in x2c-TZVPPall and diffuse functions. The polarisability is the electronic part alone, from the dipole in small static fields. The check that follows covers only the members that are marked as within it. On 16 measured polarisabilities (of hydrides, halides, three metallocenes and OsO4), ωB97M-V is off by a mean of 0.31 Å³ (3.6%), which passes the limit of 6% that was set beforehand, as do its trends."], "members": [{"member": "CoCp(CO)(py)", "note": "The methods disagree on the spin of CoCp(CO)(py): the singlet is lower in r²SCAN-D4 and B2GP-PLYP-D3(BJ), by up to 1.44 eV. The relaxed CoCp(CO)(py) is taken as the triplet in every method. In the reference determinant of B2GP-PLYP-D3(BJ), CoCp(CO)(py) is a mixture of spins (⟨S²⟩ is 2.53, against 2.00 for a pure triplet), which makes B2GP-PLYP-D3(BJ) less sure.", "ωB97M-V": 24.0}, {"member": "RhCp(CO)(py)", "ωB97M-V": 25.3}, {"member": "IrCp(CO)(py)", "ωB97M-V": 26.1}]}]}